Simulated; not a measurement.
{"formula": "La2Cu2SnGe", "space_group": "P-6m2", "property": "Mössbauer parameters", "of": {"nucleus": "119Sn"}, "method": {"name": "r²SCAN", "program": "dft", "known_error": "In our tests its isomer shifts missed 27 measured ones by 0.12 mm/s on average, and its splittings were typically a quarter off, and too large for tin(II)."}, "notes": ["The parameters are for atoms at rest. Velocities are for the γ ray of 23.87 keV. The splitting has the sign of eQVzz, for the excited level's tabulated quadrupole moment Q of −132 mb (Stone, IAEA, INDC(NDS)-0833, 2021).", "The isomer shift is against CaSnO₃ or SnO₂, from the density at the nucleus by a straight line that is fitted to the measured shifts of 27 sites. How well it ranks similar crystals hasn't been tested.", "Spin–orbit coupling is left out, which can move the gradients at and beside Sn. In our tests it moved some heavy elements' by next to nothing, and Bi's in Bi₂Se₃ by over half."], "structure": {"cell": {"a": 4.437, "c": 8.323}, "sites": [["La", "2g", 0, 0, 0.2397], ["Cu", "1c", "1/3", "2/3", 0], ["Cu", "1f", "2/3", "1/3", 0.5], ["Sn", "1d", "1/3", "2/3", 0.5], ["Ge", "1e", "2/3", "1/3", 0]], "relaxed_in": "r²SCAN", "starting_structure": "a calculated one from the Open Quantum Materials Database"}, "values": {"sites": {"Sn": {"isomer_shift_mm_per_s": 1.7, "quadrupole_splitting_mm_per_s": 0.11, "Vzz_1e21_V_per_m2": -1.38, "asymmetry": 0, "Vzz_axis": "along c"}}}, "ground_state": {"method": "r²SCAN", "program": "dft", "energy_above_hull_meV_per_atom": 18, "magnetic_order": "none"}, "notes_on_the_results": {"notes": ["By Löwdin's projections, Sn's valence shell holds 1.39 s and 3.45 p electrons, of which the p orbital along the axis of Vzz holds 1.19 electrons, and the two across it 1.13 each on average. These counts move charge from anions to cations, so they compare only between sites with like neighbours, and to about 0.03 electron. In our tests an imbalance of under 0.2 electron followed the gradient poorly. In a few test crystals an s electron was worth about +3.6 mm/s of shift, and a p electron −0.4."]}, "run_times": {"this_property": ["r²SCAN single point with electric field gradients (6 atoms, 3,610 k-points): 22 s on 16 vCPUs (AMD EPYC).", "r²SCAN single point with electric field gradients (6 atoms, 1,568 k-points): 42 s on 4 vCPUs (AMD EPYC).", "r²SCAN single point (6 atoms, 726 k-points): 25 s on 4 vCPUs (AMD EPYC).", "Together these used 10 vCPU-minutes."]}}